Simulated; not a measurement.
{"material": "amorphous SiO₂/largely crystalline HfO₂ with an oxide layer of 75% Lu and 25% Sn", "family": "dipole layers between amorphous silica and largely crystalline hafnia", "design": {"dopant": "Sn", "codopant": "Lu", "share": 75}, "added_cations_1e14_per_cm2": {"Lu": 5.44, "Sn": 1.81}, "method": "Learned potentials made this structure. NEP89 quenched the two films, and PET-MAD relaxed them, and then, with every mass set to 25 u, melted the middle of the stack at 5000 K, held it at 3200 K for 4.5 ps, cooled it to 1400 K in 9 ps and then to 100 K, and relaxed it. r²SCAN at 500 eV (PAW, Γ point, dipole correction) then relaxed it for up to 12 steps, towards 0.12 eV/Å. Atoms tagged 0 stayed where the potentials put them, and those tagged 2 moved as one body. The undoped stacks' and crystalline oxides' values were calculated beforehand in the DFT code, with the same PAW files. A threshold shift is the vacuum step of a blank, which is the same stack with a layer of HfO₂, less this stack's.", "check_against_measurements": "This method missed its check: for six elements, differences between mean shifts were 0.32 V off, where 0.25 was allowed and predicting no change gives 0.44. That supports a large change's direction, and not its size. The other quantities are unchecked. No measured shift was compared for Lu. No measured shift was compared for Sn.", "limits": "There is no silicon channel, gate metal or fixed charge, and the layer was put at the interface by hand. The potentials have no explicit long-range electrostatics. PET-MAD's energies favour large dipoles more than r²SCAN's do, so it probably exaggerates differences between layers. The slab's free faces can set its gap. The melt's height is fixed by an assumed volume for each oxide, which the added thickness mostly repeats.", "note": "This is one small glass. Its step scatters from glass to glass by 0.6 to 1.2 V, depending on the layer, so only the mean of many is a prediction. A state's shares are as the DFT code divides it among the atoms, and another division would give other shares.", "zero_of_the_shifts": "The blank only adds HfO₂ to HfO₂, which should shift nothing, yet its vacuum step lies 0.26 ± 0.05 V from that of the stack with no layer, for an unknown cause. So the zero of these shifts is unsure by about that much, and those from the blank were mostly more negative than the measured ones.", "threshold_shift_of_all_cells_V": {"mean": -0.332, "standard_error": 0.072, "cells": 120, "mean_from_the_stack_with_no_layer": -0.061}, "r2SCAN": {"vacuum_step_hafnia_less_silica_eV": -1.38, "slab_gap_eV": 2.839, "highest_filled_state_shares": {"O": 0.92, "Si": 0.04, "Hf": 0.0, "Lu": 0.04, "Sn": 0.0}, "lowest_empty_state_shares": {"O": 0.58, "Si": 0.02, "Hf": 0.05, "Lu": 0.02, "Sn": 0.34}, "threshold_shift_V": -0.315, "largest_force_left_eV_per_angstrom": 1.372, "dopants": {"Lu": {"effective_coordination_number": 5.0, "oxygen_bond_angstrom": 2.203, "share_of_its_oxygens_on_Si": 0.56, "share_of_its_oxygens_on_Hf": 0.52}, "Sn": {"effective_coordination_number": 4.5, "oxygen_bond_angstrom": 2.002, "share_of_its_oxygens_on_Si": 0.44, "share_of_its_oxygens_on_Hf": 0.67}}, "Si_O_Si_bridges": 40, "oxygens_on_one_Si": 16, "O_O_bonds": 0}, "structure_from_the_learned_potentials": {"cell_angstrom": [10.5, 10.5, 29.0], "elements": "O O O O O Si Si O O O O O O O Si O O Si O O O Si Si Si Si O O Si O O O Si O Si O O O O O O O Si O O O Si O Si O O Si Si O O Si O Si O O Si Si O O O Si O Si O O Si O Si O O O O Hf Hf O Hf Hf O O O O O O O O Hf O O Hf Hf O Hf O Hf Hf O O O Hf O Hf Hf O Hf O Hf O O O O Hf O Hf Hf O Hf O Hf O Hf O O O O O O O O O O O O O O O Hf Hf Hf O O Lu O Lu Sn O O Lu O O O Sn O O O O Lu O Lu O O Lu", "tags": "000100001100000111100001011101001111100100100110101111101101001110011110211212212211111222212122211111211222112122121222111211122212112221212112111111111111111111111", "positions_angstrom": [[8.595, 2.858, 5.268], [7.49, 2.323, 7.578], [4.572, 2.184, 7.862], [5.232, 10.204, 13.915], [8.938, 7.068, 8.519], [7.246, 3.088, 6.169], [4.482, 1.883, 6.273], [7.182, 4.684, 6.452], [6.685, 3.965, 11.214], [2.415, 10.192, 10.409], [0.291, 10.341, 7.932], [3.583, 8.041, 5.816], [9.866, 8.601, 6.226], [5.073, 6.066, 6.38], [10.054, 2.414, 5.87], [9.134, 3.671, 12.194], [2.959, 6.05, 12.19], [3.836, 2.829, 9.213], [2.45, 2.202, 9.666], [5.875, 2.416, 5.589], [7.478, 7.368, 6.418], [3.532, 6.531, 6.42], [8.811, 2.454, 8.5], [5.895, 8.864, 11.17], [6.568, 6.095, 6.955], [8.731, 3.664, 9.535], [6.875, 9.733, 12.106], [3.2, 7.602, 11.718], [2.935, 6.519, 7.941], [3.717, 4.485, 9.434], [10.207, 0.818, 5.532], [3.209, 9.513, 6.404], [6.314, 1.761, 12.569], [1.092, 9.686, 11.274], [3.27, 7.764, 10.109], [1.563, 3.687, 12.102], [8.95, 1.116, 9.414], [2.65, 5.409, 5.606], [6.499, 6.269, 8.576], [4.826, 2.236, 10.438], [4.184, 0.282, 6.028], [2.167, 3.931, 6.147], [1.354, 5.59, 10.108], [8.343, 9.506, 8.045], [10.048, 2.59, 7.48], [7.693, 6.759, 9.578], [7.697, 0.533, 14.426], [9.527, 10.202, 8.942], [8.317, 5.84, 10.728], [0.786, 3.398, 5.444], [2.878, 8.115, 16.168], [6.578, 0.342, 13.305], [10.284, 9.493, 10.284], [4.978, 9.681, 10.077], [1.513, 5.275, 11.724], [2.064, 4.099, 7.782], [3.483, 9.287, 9.558], [4.75, 8.048, 12.162], [1.741, 9.798, 5.808], [8.274, 4.235, 10.994], [8.673, 8.107, 7.25], [3.147, 9.31, 8.006], [1.794, 8.393, 12.086], [1.812, 4.328, 14.855], [2.54, 3.379, 15.976], [3.262, 2.797, 5.743], [2.335, 5.307, 8.852], [6.943, 7.953, 10.368], [0.907, 0.336, 12.383], [5.599, 2.91, 11.714], [7.777, 5.0, 17.788], [0.245, 10.005, 6.342], [3.745, 2.813, 23.665], [4.93, 2.77, 20.043], [6.39, 6.868, 16.604], [1.303, 2.812, 23.726], [0.851, 6.476, 18.353], [2.453, 4.562, 23.3], [8.953, 8.061, 21.712], [3.24, 7.966, 19.62], [10.364, 6.311, 22.201], [8.994, 9.817, 23.662], [5.177, 4.57, 18.157], [4.389, 9.79, 19.889], [10.434, 2.061, 14.307], [9.533, 9.86, 19.946], [10.185, 2.768, 20.031], [8.993, 2.816, 23.664], [6.552, 2.814, 23.719], [2.452, 1.062, 23.299], [6.232, 1.064, 21.901], [7.705, 6.185, 19.978], [7.699, 4.563, 23.293], [3.683, 4.475, 19.523], [1.303, 9.81, 23.724], [10.366, 2.813, 22.196], [8.955, 1.07, 21.708], [1.008, 2.606, 18.299], [3.487, 1.215, 19.603], [9.605, 7.588, 17.772], [1.421, 8.284, 19.164], [9.723, 1.73, 17.65], [2.452, 8.06, 23.302], [0.385, 5.786, 12.749], [8.928, 4.584, 19.504], [5.114, 6.314, 22.191], [6.228, 4.564, 21.902], [7.699, 8.063, 23.294], [5.385, 9.532, 16.248], [6.21, 2.762, 18.131], [3.705, 1.064, 21.714], [1.377, 7.32, 16.379], [6.552, 6.314, 23.717], [3.745, 9.816, 23.671], [8.812, 7.995, 19.626], [3.704, 8.068, 21.715], [1.187, 0.542, 14.504], [7.702, 1.064, 23.291], [0.981, 1.063, 21.91], [10.368, 9.811, 22.195], [2.409, 6.011, 19.493], [6.321, 6.316, 18.51], [2.594, 9.645, 15.654], [5.115, 2.813, 22.193], [8.607, 6.873, 15.046], [10.174, 6.371, 20.06], [2.38, 2.985, 19.846], [0.979, 4.564, 21.914], [1.305, 6.311, 23.732], [3.748, 6.314, 23.668], [10.286, 9.761, 15.247], [6.553, 9.814, 23.72], [7.244, 0.844, 18.308], [3.655, 7.985, 17.629], [8.95, 4.57, 21.709], [3.701, 4.568, 21.712], [8.994, 6.313, 23.673], [9.046, 4.107, 15.057], [0.98, 8.058, 21.913], [8.869, 1.225, 19.441], [5.114, 9.815, 22.196], [7.472, 5.216, 15.706], [6.017, 5.588, 14.371], [6.23, 8.065, 21.903], [5.705, 7.994, 14.884], [0.005, 4.606, 18.186], [2.699, 1.915, 11.746], [9.96, 7.977, 15.841], [6.922, 3.056, 16.286], [3.718, 7.237, 15.064], [4.055, 4.914, 14.073], [1.813, 0.817, 18.746], [4.644, 1.34, 17.848], [6.987, 8.318, 18.915], [10.486, 3.991, 13.658], [4.336, 3.497, 12.534], [2.479, 3.986, 17.506], [4.83, 6.415, 20.0], [1.812, 1.923, 16.219], [8.672, 1.94, 15.648], [4.067, 3.221, 15.47], [4.209, 0.727, 15.497], [2.919, 1.18, 13.806], [7.656, 2.978, 19.564], [5.79, 9.856, 18.17]]}, "structure_after_r2SCAN": {"cell_angstrom": [10.5, 10.5, 29.0], "elements": "O O O O O Si Si O O O O O O O Si O O Si O O O Si Si Si Si O O Si O O O Si O Si O O O O O O O Si O O O Si O Si O O Si Si O O Si O Si O O Si Si O O O Si O Si O O Si O Si O O O O Hf Hf O Hf Hf O O O O O O O O Hf O O Hf Hf O Hf O Hf Hf O O O Hf O Hf Hf O Hf O Hf O O O O Hf O Hf Hf O Hf O Hf O Hf O O O O O O O O O O O O O O O Hf Hf Hf O O Lu O Lu Sn O O Lu O O O Sn O O O O Lu O Lu O O Lu", "tags": "000100001100000111100001011101001111100100100110101111101101001110011110211212212211111222212122211111211222112122121222111211122212112221212112111111111111111111111", "positions_angstrom": [[8.595, 2.858, 5.268], [7.49, 2.323, 7.578], [4.572, 2.184, 7.862], [4.533, 11.066, 13.169], [8.938, 7.068, 8.519], [7.246, 3.088, 6.169], [4.482, 1.883, 6.273], [7.182, 4.684, 6.452], [6.547, 4.118, 11.015], [2.284, 10.16, 10.418], [0.291, 10.341, 7.932], [3.583, 8.041, 5.816], [9.866, 8.601, 6.226], [5.073, 6.066, 6.38], [10.054, 2.414, 5.87], [8.93, 3.628, 12.074], [2.762, 5.998, 12.101], [3.782, 2.816, 9.186], [2.42, 2.155, 9.641], [5.875, 2.416, 5.589], [7.478, 7.368, 6.418], [3.532, 6.531, 6.42], [8.811, 2.454, 8.5], [5.75, 8.814, 11.195], [6.568, 6.095, 6.955], [8.689, 3.724, 9.455], [6.508, 9.674, 12.33], [3.032, 7.554, 11.703], [2.935, 6.519, 7.941], [3.673, 4.476, 9.469], [10.207, 0.818, 5.532], [3.209, 9.513, 6.404], [6.605, 1.834, 12.201], [0.96, 9.62, 11.256], [3.141, 7.752, 10.104], [1.533, 3.682, 12.053], [8.979, 1.128, 9.422], [2.65, 5.409, 5.606], [6.499, 6.269, 8.576], [4.797, 2.231, 10.368], [4.184, 0.282, 6.028], [2.167, 3.931, 6.147], [1.248, 5.576, 10.005], [8.343, 9.506, 8.045], [10.048, 2.59, 7.48], [7.666, 6.826, 9.573], [6.966, 0.676, 14.464], [9.527, 10.202, 8.942], [8.275, 5.907, 10.719], [0.786, 3.398, 5.444], [2.365, 8.288, 15.86], [6.173, 0.567, 13.106], [10.183, 9.403, 10.251], [4.856, 9.66, 10.126], [1.325, 5.211, 11.608], [2.064, 4.099, 7.782], [3.371, 9.277, 9.572], [4.591, 7.966, 12.156], [1.741, 9.798, 5.808], [8.159, 4.303, 10.876], [8.673, 8.107, 7.25], [3.147, 9.31, 8.006], [1.644, 8.343, 12.071], [1.356, 4.524, 14.715], [2.018, 3.623, 15.897], [3.262, 2.797, 5.743], [2.335, 5.307, 8.852], [6.904, 8.028, 10.387], [0.677, 0.237, 12.356], [5.624, 2.937, 11.564], [7.246, 5.236, 17.549], [0.245, 10.005, 6.342], [3.032, 2.955, 23.369], [4.27, 2.886, 19.728], [5.827, 6.989, 16.359], [0.59, 2.954, 23.429], [0.276, 6.557, 18.057], [1.739, 4.704, 23.004], [8.239, 8.203, 21.415], [2.615, 8.12, 19.327], [9.651, 6.453, 21.905], [8.28, 9.959, 23.365], [4.617, 4.697, 17.931], [3.777, 9.924, 19.606], [9.89, 2.17, 14.16], [8.884, 9.993, 19.672], [9.488, 2.899, 19.771], [8.279, 2.958, 23.368], [5.838, 2.956, 23.422], [1.738, 1.204, 23.003], [5.519, 1.206, 21.604], [7.058, 6.347, 19.746], [6.985, 4.705, 22.996], [3.041, 4.636, 19.217], [0.59, 9.952, 23.428], [9.653, 2.955, 21.899], [8.242, 1.212, 21.411], [0.362, 2.756, 18.097], [2.844, 1.316, 19.307], [9.028, 7.686, 17.475], [0.819, 8.404, 18.805], [9.09, 1.828, 17.422], [1.738, 8.202, 23.005], [0.127, 5.77, 12.516], [8.287, 4.73, 19.242], [4.401, 6.456, 21.895], [5.515, 4.706, 21.605], [6.986, 8.205, 22.997], [4.941, 9.723, 15.647], [5.538, 2.84, 17.858], [2.991, 1.206, 21.417], [0.854, 7.516, 16.097], [5.839, 6.456, 23.42], [3.032, 9.958, 23.374], [8.192, 8.129, 19.319], [2.99, 8.21, 21.418], [0.66, 0.68, 14.373], [6.988, 1.206, 22.994], [0.267, 1.205, 21.613], [9.654, 9.953, 21.898], [1.766, 6.184, 19.301], [5.714, 6.46, 18.266], [2.101, 9.847, 15.381], [4.401, 2.955, 21.896], [8.009, 7.108, 14.735], [9.54, 6.505, 19.749], [1.756, 3.117, 19.564], [0.265, 4.706, 21.618], [0.592, 6.453, 23.436], [3.034, 6.456, 23.372], [9.676, 9.953, 15.069], [5.84, 9.956, 23.423], [6.529, 0.912, 18.064], [3.17, 8.247, 17.332], [8.236, 4.712, 21.412], [2.988, 4.71, 21.415], [8.28, 6.455, 23.376], [8.648, 4.296, 14.933], [0.267, 8.2, 21.616], [8.174, 1.339, 19.169], [4.4, 9.957, 21.899], [7.037, 5.358, 15.518], [5.525, 5.614, 14.224], [5.517, 8.207, 21.606], [5.293, 7.937, 14.568], [-0.626, 4.703, 17.927], [2.73, 1.844, 11.741], [9.407, 8.138, 15.579], [6.402, 3.263, 16.084], [3.211, 7.424, 14.768], [3.63, 4.877, 13.802], [1.135, 0.931, 18.552], [3.988, 1.394, 17.517], [6.384, 8.476, 18.582], [10.132, 4.107, 13.579], [4.401, 3.377, 12.528], [1.907, 4.373, 17.351], [4.179, 6.566, 19.704], [1.186, 2.248, 16.17], [8.127, 2.085, 15.462], [3.56, 3.411, 15.454], [3.774, 0.985, 15.165], [2.274, 1.641, 13.836], [6.995, 3.124, 19.221], [5.078, 9.867, 17.706]]}, "run_times": ["melt and quench of 2 cells with the learned potential PET-MAD, 64 runs (165 atoms): 3,863 to 7,156 s each on 4 vCPUs (AMD EPYC).", "r²SCAN relaxation, 128 runs (165 atoms): 141 to 1,082 s each on 16 vCPUs (AMD EPYC, Intel Xeon).", "HSE06 single point, 4 runs (165 atoms): 471 to 678 s each on 16 vCPUs (AMD EPYC)."]}